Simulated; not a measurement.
{"material": "A free film of non-polar orthorhombic (Pbcn) HfO2 with (011) faces, 5 layers of cations thick, at its crystal's own lattice, bare", "series": ["A free film of non-polar orthorhombic (Pbcn) HfO2 with (011) faces, at its crystal's own lattice, bare. What changes is the thickness.", "A free film of HfO2 with faces that come from the fluorite cube's {110}, 5 layers of cations thick, at its crystal's own lattice, bare. What changes is the phase and its face.", "A free film of a compound in the phase non-polar orthorhombic (Pbcn) with (011) faces, 5 layers of cations thick, at its crystal's own lattice, bare. What changes is the compound."], "method": "Plane-wave PAW DFT in VASP 6.6.1, with static nuclei and a 600 eV cutoff, on a neutral periodic film of Hf10O20 with 14 Å of vacuum and a dipole correction. It was cut from the crystal's r²SCAN+rVV10 structure (indexed on a cell of 4.899, 5.708 and 5.204 Å at 90.0°, 90.0° and 90.0°), with a face of 4.899 × 7.725 Å at 90.0°. Energies are on a 2×1 k-mesh that is shifted off Γ. Levels are on a 2×2 one with Γ, which can miss a band's edge, and so are HSE06's energies, as differences from r²SCAN+rVV10's. One-shot HSE06 is HSE06's energy and levels on r²SCAN+rVV10's orbitals, without self-consistency. There is no vibrational energy, substrate or electrode. The learned potential PET-MAD, with an electrostatic term of ours, relaxed 981 arrangements of a face on 3 cuts of the crystal, with the inside held, and then 23 whole films. It also relaxed 7 starts made from the forms that like films take at another thickness or strain, in a smaller cell or in a like compound. With steps from PET-MAD, r²SCAN+rVV10 relaxed 2 structures, and this is the lowest that keeps the phase. The others ended -0.26 eV from it. No larger cell was searched, and no other phase unless this film or a like one fell into it. Every atom was free, with no symmetry. The other functionals' values are single points on that structure and on its crystal's. By our own marks, a film keeps its phase if at most a twentieth of its middle layers' bonds break, as few are new, and as vectors they lie within 0.35 Å of the crystal's on average. A bond that moves by over 1.2 Å counts as broken.", "known_errors": ["r²SCAN+rVV10's bare surface energies, as means over Wulff shapes, against 17 measured on oxides, nearly all by calorimetry on powders: 28% off on average (our mark is 25%), and 7 are too large in size; the changes between them are 79% off (mark 50%), and 37 of 49 go the right way. This missed our marks. The measurements disagree too: monoclinic ZrO2 has 3.45 J/m² by its heat of solution (Radha et al., 2009), and 1.93 by that of adsorbing water (Drazin and Castro, 2015).", "r²SCAN+rVV10's shifts of the outer atoms, against 18 from diffraction on TiO2, Al2O3, MgO and ZnO: 64% off on average (our mark is 40%), and 12 are too large in size; 16 of 18 have the right sign. This missed our marks.", "The crystals' ionisation energies in HSE06, one-shot or self-consistent, against 9 from photoemission on oxides and GaN: 7% off on average (our mark is 10%), and 3 are too large in size; the changes between them are 71% off (mark 50%), and 24 of 27 go the right way. This missed our marks.", "A search with twice the effort, from another seed, found a lower form, by over 0.02 J/m², in 0 of 40 bare films that keep their phase. The largest gain was 0.00 J/m², or 0% of their mean surface energy.", "The records give the forms so found, but a film with no such start may have missed as much.", "In PBEsol, Quantum ESPRESSO's energies for each area differ from VASP's by 1.1% on average, in 82 of our bare films.", "On average over the 348 of our bare HfO2 films that had both, one-shot HSE06 differs from self-consistent HSE06 by 0.3% in the energy for each area, +0.05 eV (+0.6%) in the ionisation energy and +0.13 eV (+2.5%) in the gap.", "Another code, our DFT code, with its own PAW files, puts the polar, antipolar and tetragonal crystals' r²SCAN+rVV10 energies over the monoclinic's within 2.1 meV per cation of VASP's, and within 3.5%."], "doubts": ["Some of these results are doubtful; see the notes after them."], "thickness_at_the_crystal's_density_nm": 0.96, "r²SCAN+rVV10_phase": "Of the 30 bonds that its middle has as cut, it has broken 0, and it has made 0 new. As vectors they lie 0.13 Å from the crystal's. The coordination there is 5.8. So it keeps its phase. It is only metastable, as another film that was found lies 0.26 eV a cell (26 meV per cation) lower in r²SCAN+rVV10, at the same lattice. Of the 30 bonds that that one's middle has as cut, it has broken 0, and it has made 2 new. As vectors they lie 0.22 Å from the crystal's. The coordination there is 5.9. So it narrowly fails our marks, and is counted as having left its phase, though it may only be a distorted form of that. Of the compound's crystals that we calculated, each turned and strained to fit, the nearest to its middle is non-polar orthorhombic (Pbcn), with the atoms a root-mean-square 0.26 Å off, and the next is monoclinic (P2₁/c), at 0.35 Å. That is no close fit.", "energies": {"about": "The film's energy over that of its crystal, for the area of its two faces, so it's their mean.", "surface_energy_J_per_m2": {"r²SCAN+rVV10": 2.145, "r²SCAN": 1.916, "PBEsol": 1.77, "LDA": 1.99, "one-shot HSE06": 1.767, "HSE06": 1.76, "spread_as_percent_of_the_main_value": 18}, "the_compound's_usual_phase": "monoclinic (P2₁/c)", "the_film's_energy_over_that_phase's_crystal_meV_per_cation": {"r²SCAN+rVV10": 1133.8, "r²SCAN": 998.1, "PBEsol": 969.2, "LDA": 1124.8, "one-shot HSE06": 900.0, "HSE06": 897.0}, "its_own_crystal's_part_of_that_meV_per_cation": {"r²SCAN+rVV10": 120.4, "r²SCAN": 92.7, "PBEsol": 133.1, "LDA": 184.9, "one-shot HSE06": 65.4, "HSE06": 65.5}}, "r²SCAN+rVV10_stress": {"about": "The film's stress beyond its crystal's, as the mean of its two faces. It's positive where a face would shrink, and x is along the cell's first axis.", "surface_stress_N_per_m": {"xx": 0.41, "yy": 0.12, "xy": 0.0}}, "levels_eV": {"the_top's_vacuum_over_the_bottom's": {"r²SCAN+rVV10": 0.01, "r²SCAN": 0.01, "PBEsol": 0.01, "LDA": 0.01, "HSE06": 0.0}, "about_the_edges": "Against the vacuum beside each face. The film's own edges are its last filled and first empty levels, wherever in the film they lie. The crystal's edges are those of the bulk, placed by the mean potential at the middle layers' cations, so they leave out surface states and confinement.", "the_film's_own_edges": {"r²SCAN+rVV10": {"top": {"ionisation_energy": 6.65, "electron_affinity": 1.96}, "bottom": {"ionisation_energy": 6.65, "electron_affinity": 1.96}, "gap": 4.69}, "one-shot HSE06": {"top": {"ionisation_energy": 7.41, "electron_affinity": 1.8}, "bottom": {"ionisation_energy": 7.41, "electron_affinity": 1.79}, "gap": 5.62}, "HSE06": {"top": {"ionisation_energy": 7.36, "electron_affinity": 1.85}, "bottom": {"ionisation_energy": 7.35, "electron_affinity": 1.85}, "gap": 5.5}}, "the_crystal's_edges": {"r²SCAN+rVV10": {"top": {"ionisation_energy": 6.87, "electron_affinity": 1.49}, "bottom": {"ionisation_energy": 6.87, "electron_affinity": 1.49}, "gap": 5.38}, "one-shot HSE06": {"top": {"ionisation_energy": 7.62, "electron_affinity": 1.02}, "bottom": {"ionisation_energy": 7.61, "electron_affinity": 1.02}, "gap": 6.6}, "HSE06": {"top": {"ionisation_energy": 7.57, "electron_affinity": 1.09}, "bottom": {"ionisation_energy": 7.57, "electron_affinity": 1.08}, "gap": 6.49}}}, "r²SCAN+rVV10_structure": {"about": "Coordinations are Hoppe's effective ones, with their weighted bond lengths. An anion's charge is Bader's, with its hydrogens'. A face's anions are those down to 1.2 Å under its outer layer of cations. As cut, each layer has cations at more than one height, and the spacings are between the layers' mean heights, not between single planes.", "space_group_within_0.05_A": "P2_1", "its_cut_leaves_two_like_faces": true, "the_crystal": {"coordination": 5.9, "bond_A": 2.081, "bader_charge_e": 2.67, "anions": ["8 O on 3 cations at 2.09 Å, -1.33 e"]}, "layers_of_cations_from_the_top": {"coordination": [4.3, 5.5, 5.8, 5.5, 4.3], "bond_A": [1.997, 2.069, 2.077, 2.069, 1.997], "bader_charge_e": [2.55, 2.63, 2.66, 2.63, 2.55]}, "spacings_between_them_A": [1.945, 1.946], "their_changes_from_the_crystal's_percent": [-8.9, 1.2, 1.2, -8.8], "each_face's_anions_and_any_foreign_ones_inside": {"top": ["3 O on 2 cations at 1.98 Å, -1.27 e", "2 O on 3 cations at 2.09 Å, -1.29 e"], "bottom": ["3 O on 2 cations at 1.98 Å, -1.27 e", "2 O on 3 cations at 2.09 Å, -1.29 e"]}, "cell_A": [[4.899, 0.0, 0.0], [0.0, 7.725, 0.0], [0.0, 0.0, 23.3]], "fractional_positions": {"O": "0.7061 0.4288 0.7005; 0.2753 0.0706 0.6846; 0.6928 0.7930 0.6586; 0.2062 0.3953 0.6283; 0.7884 0.1695 0.6159; 0.2607 0.7501 0.5958; 0.7677 0.5225 0.5678; 0.2786 0.0968 0.5476; 0.7207 0.9062 0.5372; 0.2294 0.4839 0.5112; 0.7293 0.2499 0.4888; 0.2206 0.8275 0.4628; 0.7784 0.6369 0.4524; 0.2676 0.2112 0.4322; 0.7604 0.9835 0.4042; 0.2882 0.5641 0.3841; 0.7061 0.3383 0.3717; 0.1925 0.9405 0.3414; 0.7747 0.6633 0.3155; 0.2060 0.3048 0.2995", "Hf": "0.9955 0.2565 0.6811; 0.5425 0.5688 0.6364; 0.4790 0.9717 0.6182; 0.0114 0.2907 0.5488; 0.0033 0.7200 0.5285; 0.5032 0.0137 0.4715; 0.5113 0.4429 0.4512; 0.9790 0.7619 0.3818; 0.0424 0.1649 0.3636; 0.4954 0.4771 0.3189"}}, "notes_on_the_results": {"doubts": ["No barrier towards the lower film was calculated, so this one may only rest on a shoulder on the way there."]}, "run_times": ["a crystal's r²SCAN+rVV10 relaxation in VASP, with steps from PET-MAD, 3 runs (12 to 24 atoms): 415 to 482 s each on 16 vCPUs (AMD EPYC).", "a search of the faces with the learned potential PET-MAD, 3 runs (30 atoms): 153 to 540 s each on 16 vCPUs (AMD EPYC, Intel Xeon).", "a film's r²SCAN+rVV10 relaxation in VASP, with steps from PET-MAD, 2 runs (30 atoms): 271 to 544 s each on 16 vCPUs (AMD EPYC).", "relaxations with the learned potential PET-MAD, 3 runs (30 atoms): 31 to 42 s each on 8 vCPUs (AMD EPYC, Intel Xeon).", "a film's single points in VASP, in r²SCAN+rVV10, r²SCAN, PBEsol and the LDA, with Bader's charges by critic2 (30 atoms): 374 s on 16 vCPUs (AMD EPYC).", "a film's one-shot HSE06 single point in VASP, after one in r²SCAN+rVV10 (30 atoms): 264 s on 16 vCPUs (Intel Xeon).", "a film's HSE06 single point in VASP, after one in r²SCAN+rVV10 (30 atoms): 1,954 s on 32 vCPUs (AMD EPYC).", "a crystal's single points in VASP, in r²SCAN+rVV10, r²SCAN, PBEsol and the LDA, with Bader's charges by critic2 (12 atoms): 131 s on 8 vCPUs (Intel Xeon).", "a crystal's one-shot HSE06 single point in VASP, after one in r²SCAN+rVV10, 3 runs (12 atoms): 89 to 192 s each on 8 vCPUs (AMD EPYC, Intel Xeon).", "a crystal's HSE06 single point in VASP, after one in r²SCAN+rVV10 (12 atoms): 507 s on 16 vCPUs (Intel Xeon).", "a crystal's single points in VASP, in r²SCAN+rVV10, r²SCAN, PBEsol and the LDA, with Bader's charges by critic2, 2 runs (12 atoms): 176 to 228 s each on 16 vCPUs (AMD EPYC).", "a crystal's HSE06 single point in VASP, after one in r²SCAN+rVV10, 2 runs (12 atoms): 583 to 905 s each on 32 vCPUs (AMD EPYC).", "a crystal's r²SCAN+rVV10 relaxation in VASP, with steps from PET-MAD, 6 runs (12 atoms): 264 to 519 s each on 8 vCPUs (AMD EPYC)."]}